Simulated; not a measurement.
{"formula": "CuAlSnS4", "space_group": "Imma", "property": "elastic stiffness", "method": {"name": "r²SCAN, from the stresses under strains of about 1% with the atoms relaxed, at 0 K", "program": "dft", "known_error": "In our tests of r²SCAN on semiconductors and insulators without moments, the bulk modulus was typically 6% from the measured one (167 crystals), and the shear modulus 4%, mostly too high (57)."}, "notes": ["The constants are the independent ones, in Voigt's notation, with x along a and y in the plane of a and b.", "The first three moduli are a polycrystal's, as Hill's means of Reuss's and Voigt's bounds, and they give the sound speeds and the Debye temperature. The hydrostatic bulk modulus is a single crystal's, in the limit of zero pressure. The minimum conductivity is Cahill's estimate of what vibrations alone would carry in the same solid fully disordered, at high temperature, and isn't the crystal's.", "An elastically stable crystal can still have unstable vibrations.", "The values leave out spin–orbit coupling.", "The remaining notes are on the crystal's structure and ground state.", "r²SCAN puts Cu's and Ag's filled d levels too high, so such a compound's gap is typically 0.6 to 1.1 eV too narrow, and can close."], "values": {"bulk_modulus_GPa": 87.3, "shear_modulus_GPa": 44.6, "young_modulus_GPa": 114, "poisson_ratio": 0.28, "elastically_stable": true, "elastic_constants_GPa": {"C11": 153, "C12": 35.2, "C13": 68.6, "C22": 162, "C23": 68.8, "C33": 126, "C44": 62.2, "C55": 60.6, "C66": 27.4}, "density_g_per_cm3": 4.22, "hydrostatic_bulk_modulus_GPa": 87.3, "bulk_modulus_bounds_GPa": [87.3, 87.3], "shear_modulus_bounds_GPa": [41.3, 47.9], "universal_anisotropy_index": 0.8, "bulk_over_shear_modulus": 1.96, "young_moduli_along_x_y_z_GPa": [115, 124, 76.5], "linear_compressibilities_along_x_y_z_per_TPa": [4.01, 3.71, 3.74], "longitudinal_sound_speed_km_per_s": 5.9, "transverse_sound_speed_km_per_s": 3.25, "mean_sound_speed_km_per_s": 3.62, "debye_temperature_K": 404, "minimum_lattice_thermal_conductivity_W_per_m_K": 0.97}, "measured": ["Measured on CuAlSnS4 (α, cubic): density 4.08 g/cm³ (direct density measurement).", "Measured on CuAlSnS4 (α, cubic): density 4.171 g/cm³ (calculated from X-ray cell)."], "structure": {"cell": {"a": 7.151, "b": 7.288, "c": 10.189}, "sites": [["Cu", "4e", 0, 0.25, 0.6333], ["Al", "4c", 0.25, 0.25, 0.25], ["Sn", "4a", 0, 0, 0], ["S", "8h", 0, 0.0212, 0.2492], ["S", "8i", 0.2493, 0.25, 0.4903]], "relaxed_in": "r²SCAN", "starting_structure": "a calculated one from the Materials Project"}, "ground_state": {"method": "r²SCAN", "program": "dft", "energy_above_hull_meV_per_atom": 0, "magnetic_order": "none"}, "run_times": {"this_property": ["r²SCAN relaxation in a fixed cell for the elastic constants, 7 runs (14 atoms, 192 k-points): from 15 s (3 steps) to 41 s (4 steps) on 16 vCPUs (AMD EPYC), summing to 3.1 min."]}}